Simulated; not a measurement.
{"formula": "Cs2Sb", "space_group": "Pnma", "property": "relaxed structure and ground state", "method": {"name": "r²SCAN+D4", "program": "dft", "in_general": "The crystal is relaxed with density functional theory in a plane-wave PAW code, using r²SCAN+D4, with spin. That is r²SCAN, a meta-GGA functional, with the D4 correction for dispersion forces. DFT starts from a learned potential's guess (PET-MAD or PET-OMat) where that lies near the starting structure, and from the starting structure too where the guess goes far. A few collinear magnetic orders are tried wherever a moment survives, and the relaxation keeps the starting symmetry unless such an order lowers it. All this is at 0 K, for perfectly ordered crystals, without zero-point energy, spin–orbit coupling or a Hubbard U. D4 adds an attraction between pairs of atoms, whose strength goes by their elements, their numbers of neighbours and their estimated charges, and a term for triples. For many elements the pairs' strength can change abruptly with the number of neighbours, which put steps of up to 40 meV per atom in the energies of their measured crystals as we scaled the cells. Such steps turned up with Be, Na, Mg, K, Ca, Cr, Mn, Fe, Co, Ni, Rb, Sr, Tc, Ru, Pd, In, Sn, Cs, Ba, Eu, Re, Os, Tl and Pb, though seldom with some of them. Smaller ones, of up to about 7 meV per atom, also turned up with some of the other elements, most often Mo and W."}, "notes": ["The dispersion term of r²SCAN+D4 can change abruptly with an atom's number of neighbours. As we scaled measured crystals' cells, this put steps of up to 5 meV per atom in the energies of some with Cs. We didn't check this crystal or its elements' references for such a step. One could make its cell and energy wrong."], "structure": {"cell": {"a": 16.286, "b": 6.418, "c": 11.191}, "sites": [["Cs", "4c", 0.0107, 0.25, 0.1655], ["Cs", "4c", 0.2094, 0.25, 0.9033], ["Cs", "4c", 0.2579, 0.25, 0.2366], ["Cs", "4c", 0.4426, 0.25, 0.9121], ["Sb", "4c", 0.1662, 0.25, 0.56], ["Sb", "4c", 0.3446, 0.25, 0.5879]], "relaxed_in": "r²SCAN+D4", "starting_structure": "a measured one from the Crystallography Open Database", "before_relaxation": {"space_group": "Pnma", "cell": {"a": 15.985, "b": 6.319, "c": 10.995}, "sites": [["Cs", "4c", 0.0065, 0.25, 0.1743], ["Cs", "4c", 0.2044, 0.25, 0.9059], ["Cs", "4c", 0.2561, 0.25, 0.2398], ["Cs", "4c", 0.4393, 0.25, 0.9136], ["Sb", "4c", 0.1618, 0.25, 0.5629], ["Sb", "4c", 0.3436, 0.25, 0.5916]]}}, "values": {"volume_Å3_per_atom": 48.74, "density_g_per_cm3": 4.4, "formation_energy_eV_per_atom": -0.569, "band_gap_eV": 0.56, "least_direct_gap_eV": 0.64, "magnetic_order": "none"}, "measured": ["Measured at an unlisted temperature: a = 15.985 Å, b = 6.319 Å and c = 10.995 Å (Hirschle and Röhr, Zeitschrift für anorganische und allgemeine Chemie 626, 1992, 2000; COD 1526333). The relaxed volume is 5.3% larger. In the measured cell, the relaxed fractional coordinates put every atom within 0.12 Å of its measured place."], "notes_on_the_results": {"notes": ["Relaxed Cs₂Sb: space group Pnma, 24 atoms in the primitive cell, 48.74 Å³ per atom, 4.40 g/cm³", "Neighbours: Cs1 has 3 Sb (1 at 3.92 and 2 at 4.08 Å) and 10 Cs at 4.11 to 4.91 Å. Cs2 has 7 Cs (4 at 3.75 to 3.81 and 3 at 4.37 to 4.87 Å) and 6 Sb at 3.91 to 4.18 Å. Cs3 has 6 Cs at 3.75 to 4.71 Å and 6 Sb at 3.92 to 4.18 Å. Cs4 has 4 Sb (1 at 3.65, 1 at 3.96 and 2 at 4.02 Å) and 9 Cs at 3.80 to 4.98 Å. Sb1 has 1 Sb at 2.92 Å and 9 Cs at 3.65 to 4.18 Å. Sb2 has 1 Sb at 2.92 Å and 10 Cs at 3.92 to 4.18 Å.", "DFT ends in this structure both from the starting structure and from a learned potential's guess.", "Formation energy: −0.569 eV per atom, from bcc Cs (space group Im-3m) and rhombohedral Sb (space group R-3m).", "Magnetism: no moments survive from a start with parallel spins.", "Band gap (r²SCAN+D4): 0.56 eV, indirect, from a point near k = (0.35, 0.26, 0) to Γ. At their nearest, the two edges' k-points lie 0.29 Å⁻¹ apart. The least direct gap is 0.64 eV, at Γ. Here k is in the reciprocal axes of the conventional cell."]}, "run_times": {"this_calculation": ["r²SCAN+D4 single point, 2 runs (24 atoms, spin-polarised): 42 s (12 k-points) and 45 s (8 k-points) on 4 vCPUs (AMD EPYC).", "r²SCAN+D4 relaxation, 3 runs (24 atoms): from 11 s (36 k-points, 2 steps) to 51 s (24 k-points, 6 steps) on 16 vCPUs, summing to 90 s.", "r²SCAN+D4 single point with band energies, 3 runs (24 atoms, 24 k-points): from 20 s (bands at 20 k-points) to 65 s (bands at 55 k-points) on 16 vCPUs, summing to 2.0 min.", "Together these used 61 vCPU-minutes."]}}